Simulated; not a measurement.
{"formula": "Sr2Rh4Sn3", "space_group": "Cmce", "property": "relaxed structure and formation energy", "method": {"name": "r²SCAN", "program": "dft", "known_error": "On alloys and other crystals with few anions or none in our tests, it missed measured formation enthalpies by 0.05 eV per atom and volumes by 1.5% on average. Its competing phases and elements may have used any of our builds. Put on one zero, their energies agreed within 0.13 meV per atom in nine of ten, but about one magnetic run in fifty ended in another state."}, "notes": ["A learned potential took the relaxation's first steps, and DFT finished it. No distortion of lower symmetry was looked for, except any that an order of spins or orbitals brings, so the crystal may be unstable against one.", "The values with spin–orbit coupling rest on a further run, with no atom moved. All the others leave it out.", "The hull is built from a list of measured and predicted phases of these elements, in the same method. Most of those were relaxed by a learned potential and then loosely by DFT, which in a few left the potential's cell as it was.", "In our tests the cohesive energies of 22 transition metals missed by 0.4 eV per atom on average, and a compound carries its elements' errors in proportion.", "The states at the Fermi level are averaged over about 0.1 eV.", "A label such as Rh1 counts that element's sites, in the structure's order.", "The formation energy is relative to fcc Sr (ferromagnetic in r²SCAN, unlike the real metal; the moments lower that metal by about 8 meV per Sr atom), fcc Rh and grey Sn.", "Our list of phases has no other structure of this formula, so none was compared.", "r²SCAN puts grey tin, the reference for Sn, about 0.1 eV per atom too far below white tin, the metal (against the real difference in Mehl et al., arXiv:2010.07168). So a metal's formation energy can be about 0.1 eV too high for each Sn atom, as our fit to measured intermetallics also finds, with a wide scatter. That changes its energy above the hull only where elemental Sn is a competing phase."], "values": {"formation_energy_eV_per_atom": -0.6, "energy_above_hull_meV_per_atom": 38, "cohesive_energy_eV_per_atom": 4.5, "band_gap_eV": 0.0, "states_at_fermi_level_per_eV_per_atom": 0.41, "unenhanced_sommerfeld_coefficient_mJ_per_K2_per_mol_of_atoms": 0.97, "density_g_per_cm3": 8.41, "volume_Å3_per_atom": 20.7, "magnetic_order": "none", "formation_energy_with_spin_orbit_eV_per_atom": -0.597, "band_gap_with_spin_orbit_eV": 0.0, "states_at_fermi_level_with_spin_orbit_per_eV_per_atom": 0.42, "dimensions_of_bonding": 3, "is_polar": false, "nearest_neighbours_Å": {"Rh–Sn": 2.63, "Sr–Rh": 2.98}, "neighbours": {"Sr": "8 Rh at 2.98 to 3.67 Å, 7 Sn (2 at 3.34, 3 at 3.54 and 2 at 3.61 Å) and 1 Sr at 3.51 Å", "Rh1": "3 Sn (1 at 2.63 and 2 at 2.67 Å), 4 Sr (2 at 2.98 and 2 at 3.41 Å) and 4 Rh (2 at 3.06 and 2 at 3.07 Å)", "Rh2": "5 Sn (2 at 2.69, 2 at 2.75 and 1 at 2.84 Å), 2 Rh at 3.06 Å and 4 Sr (1 at 3.23, 2 at 3.33 and 1 at 3.67 Å)", "Sn1": "6 Rh (4 at 2.67 and 2 at 2.84 Å) and 6 Sr at 3.54 Å [icosahedron]", "Sn2": "5 Rh (1 at 2.63, 2 at 2.69 and 2 at 2.75 Å), 2 Sn at 3.07 Å and 4 Sr (2 at 3.34 and 2 at 3.61 Å)"}, "lowest_mixture_of_other_formulas": [{"formula": "Sr3Rh4Sn4", "space_group": "I-43m", "share_of_atoms": 0.407, "formation_energy_eV_per_atom": -0.705, "structure_is_by_analogy": true}, {"formula": "SrRh3Sn2", "space_group": "P6/mmm", "share_of_atoms": 0.37, "formation_energy_eV_per_atom": -0.601, "structure_is_from": "Alexandria"}, {"formula": "Sr4Rh9Sn5", "space_group": "R-3m", "share_of_atoms": 0.222, "formation_energy_eV_per_atom": -0.581, "structure_is_from": "our own calculations"}], "energy_above_that_mixture_meV_per_atom": 38}, "structure": {"cell": {"a": 6.14, "b": 16.15, "c": 7.514}, "sites": [["Sr", "8f", 0, 0.1017, 0.4176], ["Rh", "8e", 0.25, 0.4302, 0.25], ["Rh", "8f", 0, 0.1758, 0.0185], ["Sn", "4a", 0, 0, 0], ["Sn", "8e", 0.25, 0.2677, 0.25]], "relaxed_in": "r²SCAN", "before_relaxation": {"source": "a calculated one from the Alexandria database", "space_group": "Cmce", "cell": {"a": 6.189, "b": 16.218, "c": 7.586}, "sites": [["Sr", "8f", 0, 0.1018, 0.4164], ["Rh", "8e", 0.25, 0.4311, 0.25], ["Rh", "8f", 0, 0.1753, 0.0195], ["Sn", "4a", 0, 0, 0], ["Sn", "8e", 0.25, 0.2678, 0.25]]}}, "notes_on_the_results": {"notes": ["The relaxed crystal is itself among the listed phases, one from Alexandria.", "No lower state came from starting with parallel spins."]}, "run_times": {"relaxation_and_ground_state": ["The learned potential PET-MAD, first guess at the structure, which DFT may not use (18 atoms): 17 s on 4 vCPUs (Intel Xeon).", "r²SCAN single point, 2 runs (18 atoms): 21 s (96 k-points, light settings) and 28 s (24 k-points, spin-polarised) on 4 vCPUs (AMD EPYC).", "r²SCAN single point, 3 runs (18 atoms): from 10 s (96 k-points, spin-polarised, light settings) to 14 s (240 k-points) on 16 vCPUs (AMD EPYC), summing to 35 s.", "r²SCAN relaxation (18 atoms, 120 k-points, 5 steps): 15 s on 16 vCPUs (AMD EPYC).", "r²SCAN single point with band energies (18 atoms, 120 k-points, bands at 116 k-points): 35 s on 16 vCPUs (AMD EPYC).", "r²SCAN single point with density of states (18 atoms, 48 k-points, 384-point k-mesh for the density of states): 16 s on 16 vCPUs (AMD EPYC).", "r²SCAN+SOC single point with density of states (18 atoms, 48 k-points, 384-point k-mesh for the density of states): 65 s on 16 vCPUs (AMD EPYC).", "Together these used 49 vCPU-minutes."]}}